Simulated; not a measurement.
{"formula": "Mg4AuGa", "space_group": "R-3m", "property": "electric field gradients and quadrupole couplings", "method": {"name": "r²SCAN", "program": "dft", "known_error": "These runs use's own PAW data, which differ from the ground state's."}, "notes": ["The gradients are for atoms at rest. Vzz is the tensor's principal value of largest size. A coupling is the size of eQVzz/h, for the isotope's tabulated quadrupole moment Q (Stone, IAEA, INDC(NDS)-0833, 2021). A site's number counts its element's sites in the structure's order.", "Spin–orbit coupling is left out, which can move the gradients at and beside Au. In our tests it moved some heavy elements' by next to nothing, and Bi's in Bi₂Se₃ by over half."], "caution": "Some of these results are doubtful; see the notes after them.", "values": {"sites": {"Mg1": {"Vzz_1e21_V_per_m2": 0.24, "asymmetry": 0.0, "isotope": "25Mg", "quadrupole_coupling_size_MHz": 1.15, "highest_NQR_line_MHz": 0.344}, "Mg2": {"Vzz_1e21_V_per_m2": -0.11, "asymmetry": 0.0, "isotope": "25Mg", "quadrupole_coupling_size_MHz": 0.516, "highest_NQR_line_MHz": 0.155}, "Au": {"Vzz_1e21_V_per_m2": -0.26, "asymmetry": 0.0, "Vzz_axis": "along c (towards a neighbouring Mg)", "isotope": "197Au", "quadrupole_coupling_size_MHz": 3.4, "highest_NQR_line_MHz": 1.7}, "Ga": {"Vzz_1e21_V_per_m2": 1.86, "asymmetry": 0.0, "isotope": "69Ga", "quadrupole_coupling_size_MHz": 7.7, "highest_NQR_line_MHz": 3.85}}}, "structure": {"cell": {"a": 4.538, "c": 22.219}, "sites": [["Mg", "6c", 0, 0, 0.1251], ["Mg", "6c", 0, 0, 0.3743], ["Au", "3a", 0, 0, 0], ["Ga", "3b", 0, 0, 0.5]], "relaxed_in": "r²SCAN", "starting_structure": "a calculated one from the Alexandria database"}, "ground_state": {"method": "r²SCAN", "program": "dft", "energy_above_hull_meV_per_atom": 74, "magnetic_order": "none"}, "notes_on_the_results": {"notes": ["At Au, a coarser mesh of k-points changes the gradient by 14%.", "By Löwdin's projections in the DFT code, Au's d orbitals hold 9.86 electrons, and dxy + dx²−y² − (dxz + dyz)/2 − dz² is 0.00, with z along the axis of Vzz. These counts move charge from anions to cations, so they compare only between sites with like neighbours, and to about 0.03 electron. A positive imbalance makes Vzz more positive, but uneven p orbitals, which aren't counted, often outweigh it.", "The gradient at Au is less sure than the known error says. Those of linear gold(I) were 11 to 38% too small, and those of square-planar gold(III) up to 1.9 mm/s off, most of all where the measured one is near zero.", "At Mg1, Mg2 and Ga, a coarser mesh of k-points may change the gradient by up to a quarter, or by 0.04 × 10²¹ V/m² where it is small.", "The remaining notes are on the crystal's structure and ground state.", "The crystal's relaxation moved far from the starting structure.", "The crystal's relaxation began in space group C2/m with 6 atoms in the primitive cell, and ended within 0.03 Å of the higher symmetry of space group R-3m."]}, "run_times": {"this_property": ["r²SCAN single point with electric field gradients (6 atoms, 2,916 k-points): 68 s on 4 vCPUs (Intel Xeon).", "r²SCAN single point with electric field gradients on a coarser k-mesh as a check (6 atoms, 1,372 k-points): 41 s on 4 vCPUs (Intel Xeon).", "r²SCAN single point (6 atoms, 864 k-points): 19 s on 4 vCPUs (AMD EPYC).", "Together these used 8.5 vCPU-minutes."]}}